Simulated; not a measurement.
{"formula": "IrAsP", "space_group": "P2_1/c", "property": "relaxed structure and formation energy", "method": {"name": "r²SCAN", "program": "dft", "known_error": "On compounds other than oxides and halides in our tests, it missed measured formation enthalpies by 0.06 eV per atom and volumes by 1.6% on average. Its competing phases and elements may have used any of our builds. Put on one zero, their energies agreed within 0.13 meV per atom in nine of ten, but about one magnetic run in fifty ended in another state."}, "notes": ["A learned potential took the relaxation's first steps, and DFT finished it. No distortion of lower symmetry was looked for, except any that an order of spins or orbitals brings, so the crystal may be unstable against one.", "The values with spin–orbit coupling rest on a further run, with no atom moved. All the others leave it out.", "The hull is built from a list of measured and predicted phases of these elements, in the same method. Most of those were relaxed by a learned potential and then loosely by DFT, which in a few left the potential's cell as it was.", "In our tests the cohesive energies of 22 transition metals missed by 0.4 eV per atom on average, and a compound carries its elements' errors in proportion.", "The formation energy is relative to fcc Ir, black As (not its usual form) and black P (measured enthalpies usually start from red P or else from white P, which lies higher)."], "caution": "Some of these results are doubtful; see the notes after them.", "values": {"formation_energy_eV_per_atom": -0.641, "energy_above_hull_meV_per_atom": 77, "cohesive_energy_eV_per_atom": 5.1, "band_gap_eV": 0.41, "gap_is_direct": false, "least_direct_gap_eV": 1.21, "density_g_per_cm3": 10.07, "volume_Å3_per_atom": 16.39, "magnetic_order": "none", "formation_energy_with_spin_orbit_eV_per_atom": -0.632, "band_gap_with_spin_orbit_eV": 0.4, "least_direct_gap_with_spin_orbit_eV": 1.2, "dimensions_of_bonding": 3, "is_polar": false, "nearest_neighbours_Å": {"As–P": 2.35, "Ir–P": 2.4}, "neighbours": {"Ir": "3 P (2 at 2.40 and 1 at 2.41 Å), 3 As (2 at 2.43 and 1 at 2.46 Å) and 1 Ir at 3.00 Å [IrP₃As₃ octahedron, angles 81 to 104°]", "As": "1 P at 2.35 Å and 3 Ir (2 at 2.43 and 1 at 2.46 Å)", "P": "1 As at 2.35 Å and 3 Ir (2 at 2.40 and 1 at 2.41 Å)"}, "lowest_mixture_of_other_formulas": [{"formula": "IrAs2", "space_group": "P2_1/c", "share_of_atoms": 0.5, "formation_energy_eV_per_atom": -0.555, "structure_is_from": "the Materials Project"}, {"formula": "IrP2", "space_group": "P2_1/c", "share_of_atoms": 0.5, "formation_energy_eV_per_atom": -0.829, "structure_is_from": "the Materials Project"}], "energy_above_that_mixture_meV_per_atom": 51}, "structure": {"cell": {"a": 5.921, "b": 5.953, "c": 6.042, "beta": 112.52}, "sites": [["Ir", "4e", 0.2382, 0.0077, 0.2115], ["As", "4e", 0.1676, 0.6247, 0.31], ["P", "4e", 0.3464, 0.1236, 0.6225]], "relaxed_in": "r²SCAN", "before_relaxation": {"source": "a calculated one from the Open Quantum Materials Database", "space_group": "P2_1/c", "cell": {"a": 5.955, "b": 5.993, "c": 6.085, "beta": 112.65}, "sites": [["Ir", "4e", 0.2389, 0.0089, 0.2112], ["As", "4e", 0.1681, 0.6254, 0.309], ["P", "4e", 0.3468, 0.1245, 0.6211]]}}, "notes_on_the_results": {"notes": ["With a gap as narrow as this crystal's, r²SCAN can put the wrong valley lowest, as it does in Ge.", "Through its 3 P, Ir shares an edge with 1 Ir, and corners with 4 Ir (Ir–P–Ir 120 to 121°). That count leaves out As.", "The crystal lies 77 meV per atom above another structure of this formula, one from Alexandria in space group P2_1/c too but with its atoms arranged differently. That structure has a formation energy of −0.718 eV per atom and 16.5 Å³ per atom, and is listed with 12 atoms in its primitive cell. On its own mesh of k-points, that structure's gap is 1.0 eV in r²SCAN (a full calculation, which looks between those k-points, may find it up to 1 eV narrower, or closed).", "No moments survive from a start with parallel spins.", "The band gap is indirect, from the zone-boundary point k = (0.5, 0, 0) to Γ. The least direct gap lies at the zone-boundary point k = (0.5, 0, 0). Here k is in the reciprocal axes of the conventional cell.", "In r²SCAN, a gap as narrow as this crystal's is often half the real one, or less."]}, "run_times": {"relaxation_and_ground_state": ["The learned potential PET-MAD, first guess at the structure, which DFT may not use (12 atoms): 11 s on 4 vCPUs (Intel Xeon).", "r²SCAN single point, 3 runs (12 atoms): from 7 s (72 k-points) to 20 s (192 k-points) on 4 vCPUs (Intel Xeon), summing to 47 s.", "r²SCAN single point (12 atoms, 256 k-points): 9 s on 16 vCPUs (AMD EPYC).", "r²SCAN relaxation (12 atoms, 96 k-points, 8 steps): 19 s on 16 vCPUs (AMD EPYC).", "r²SCAN single point with band energies (12 atoms, 120 k-points, bands at 200 k-points): 13 s on 16 vCPUs (AMD EPYC).", "r²SCAN single point with band energies, 2 runs (12 atoms, 120 k-points): 14 s (bands at 9 k-points) and 17 s (bands at 50 k-points) on 4 vCPUs (Intel Xeon).", "r²SCAN+SOC single point with band energies (12 atoms, 72 k-points, bands at 14 k-points): 13 s on 16 vCPUs (AMD EPYC).", "Together these used 20 vCPU-minutes."]}}